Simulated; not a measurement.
{"formula": "LiTlSnF4", "space_group": "P2_1/m", "property": "band gap", "method": {"name": "HSE06, without phonons or spin–orbit coupling, but for the values that name the coupling", "program": "dft", "known_error": "In our tests on 150 semiconductors to which it gave 1 to 4 eV, HSE06 missed the measured gap by 0.3 eV on average, and was up to about 1 eV too narrow in ionic ones."}, "notes": ["HSE06's band edges were sought on its k-mesh, at points where the ground state's bands lie at or near their edges, and where its own levels pointed to a narrower gap. So a place that symmetry doesn't fix is usually taken from those bands, and is only rough.", "The change that spin–orbit coupling makes to the gap is from HSE06 made self-consistent with it.", "In our tests on five halides of Tl or Pb, HSE06's gap with the coupling was 0.4 to 1.0 eV narrower than the measured one.", "Coordinates of k are in the reciprocal axes of the conventional cell."], "values": {"band_gap_eV": 3.74, "gap_type": "indirect", "valence_top_at": "near k = (0.2, 0, −0.44)", "conduction_bottom_at": "near k = (0.5, 0.14, −0.5)", "least_direct_gap_eV": 3.85, "least_direct_gap_at": "zone-boundary point k = (0.5, 0, −0.5)", "band_gap_with_spin_orbit_eV": 3.7, "least_direct_gap_with_spin_orbit_eV": 3.83}, "structure": {"cell": {"a": 6.026, "b": 5.78, "c": 7.032, "beta": 103.86}, "sites": [["Li", "2e", 0.0002, 0.25, 0.2733], ["Tl", "2e", 0.3009, 0.25, 0.9333], ["Sn", "2e", 0.7047, 0.25, 0.5746], ["F", "2e", 0.036, 0.25, 0.5431], ["F", "2e", 0.6917, 0.25, 0.2316], ["F", "4f", 0.1493, 0.5038, 0.2063]], "relaxed_in": "r²SCAN", "starting_structure": "a calculated one from the Alexandria database"}, "ground_state": {"method": "r²SCAN", "program": "dft", "energy_above_hull_meV_per_atom": 64, "band_gap_eV": 3.16, "band_gap_with_spin_orbit_eV": 3.11, "magnetic_order": "none"}, "run_times": {"this_property": ["HSE06 single point with band energies, 2 runs (14 atoms): 23 s (24 k-points, bands at 6 k-points) and 25 s (18 k-points, bands at 3 k-points) on 16 vCPUs (Intel Xeon).", "HSE06+SOC single point with band energies (14 atoms, 18 k-points, bands at 3 k-points): 74 s on 16 vCPUs (Intel Xeon).", "Together these used 33 vCPU-minutes."]}}